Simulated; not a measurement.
{"formula": "In5Te6", "space_group": "C2/m", "property": "orbital make-up of the electronic states", "method": {"name": "r²SCAN+rVV10, with Löwdin's projections of the states", "program": "our DFT code", "known_error": "In our tests on 61 crystals, our DFT code and VASP agreed within 0.05 eV on a centre and 1 point on a share nine times in ten, but another choice of orbitals often changes a share by 10 to 60% of itself, and typically moves a centre by 0.1 eV, or by 0.3 for an early metal's d and 0.7 for a metal's p."}, "notes": ["Our DFT code projects the states on free atoms' orbitals, made orthogonal by Löwdin's method, and our own script averages over energy, so counts and shares are approximate.", "A shell's centre is the mean energy of the middle 80% of its filled states, over all its element's atoms, and its marks are the means around their 10% and 90% points. Its count includes its share of the bonds, so a formally empty shell has one too.", "Energies are from the Fermi level, and states are counted down to −17 eV. A shell may have gaps between its marks, so its centre is a mean and needn't be a level. Weight in a distant band can pull a mark far out, and the centre too.", "Densities of states are of both spins, and are converged to about 5%, except beside narrow peaks and in dips. Those at the Fermi level are averaged over about 0.1 eV, so beside a steep edge they take in its tail.", "The rest of the states lies in shells that aren't named, such as most elements' outer s, or in no orbital, as between the atoms.", "These states are calculated without spin–orbit coupling, which would split In 5p and Te 5p."], "values": {"filled_shells": {"In 5s": {"electrons_per_atom": 1.3, "centre_eV": -5.27, "lower_mark_eV": -9.3, "upper_mark_eV": -1.0}, "In 5p": {"electrons_per_atom": 1.7, "centre_eV": null, "lower_mark_eV": null, "upper_mark_eV": -1.6}, "Te 5s": {"electrons_per_atom": 1.7, "centre_eV": -11.42, "lower_mark_eV": -12.4, "upper_mark_eV": -7.4}, "Te 5p": {"electrons_per_atom": 4.3, "centre_eV": -2.98, "lower_mark_eV": -6.0, "upper_mark_eV": -1.2}}, "states_at_the_fermi_level_per_eV_per_atom": 0.25, "mean_states_per_eV_per_atom_in_ranges_from_the_fermi_level": {"−1.5 to 0 eV": 0.39, "−0.3 to 0 eV": 0.22, "0 to 0.3 eV": 0.3, "0 to 1.5 eV": 0.37}, "shares_at_the_fermi_level_percent": {"Te 5p": 40, "In 5s": 35, "In 5p": 19, "Te 5s": 3, "the rest": 3}, "states_at_the_fermi_level_per_eV_per_atom_of_its_element": {"In 5s": 0.19, "In 5p": 0.11, "Te 5s": 0.013, "Te 5p": 0.18}}, "structure": {"cell": {"a": 7.425, "b": 12.85, "c": 7.451, "beta": 109.83}, "sites": [["In", "2a", 0, 0, 0], ["In", "4g", 0, 0.3232, 0], ["In", "4h", 0, 0.1628, 0.5], ["Te", "4i", 0.2534, 0, 0.7567], ["Te", "8j", 0.2461, 0.3357, 0.746]], "relaxed_in": "r²SCAN+rVV10", "starting_structure": "a calculated one from the Alexandria database"}, "ground_state": {"method": "r²SCAN+rVV10", "program": "our DFT code", "energy_above_hull_meV_per_atom": 26, "magnetic_order": "none"}, "notes_on_the_results": {"notes": ["Part of In 5p lies far down, among the s bands, which pull its lower mark down to −11.8 eV, and can pull its centre too, which comes out at −5.13 eV, so neither is given as a value.", "Within 1.5 eV of the Fermi level the density of states, per eV and atom and averaged over about 0.1 eV, is highest (0.89) at −1.25 eV. Within 1.5 eV of the Fermi level it is lowest (0.19) at −0.75 eV."]}, "run_times": {"this_property": ["Our DFT code, r²SCAN+rVV10 single point with density of states (11 atoms, 180 k-points, 1,210-point k-mesh for the density of states): 55 s on 16 vCPUs (AMD EPYC)."]}}